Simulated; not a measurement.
{"property": "core-level binding energies and their shifts (XPS)", "surface": "dried amorphous SiO₂, with strained, exposed Si and 1.4 free OH per nm²", "species": "Hf(OMe)4 (tetramethoxohafnium), after a reaction on the surface. It is split into C3H9HfO3 (bonded to the surface's O and Si) and CH3O (bonded to the surface's Si). Within the adsorbate 1 Hf–O bond opened. Within the slab 2 Si–O bonds opened.", "structure_from": "r²SCAN+rVV10 in our DFT code relaxed it, after a search with a learned potential. That search was for the whole adsorbate and met this product on the way, so other products may lie lower, and the barrier to it wasn't calculated.", "series": ["Core levels of the products of the adsorption of compounds of Hf on dried amorphous SiO₂, with strained, exposed Si and 1.4 free OH per nm², changing the ligands", "Core levels of the products of the adsorption of Hf(OMe)4 on amorphous SiO₂, changing how the surface is ended"], "slab": "The slab was cut from a glass that the learned potential PET-MAD-S 1.6 quenched from the melt, and that r²SCAN+rVV10 relaxed to zero stress. Its lower part is held, and the cut bonds there are capped with H or OH. That potential chose which silanols to condense, and annealed the top, and r²SCAN+rVV10 then chose among several forms. Here its cell has 62 O, 29 Si, 20 H, Hf and 4 C in all, on 1.45 nm², which makes 0.69 of the added species per nm². This is one patch of 1.5 nm² of one glass, whose sites differ from each other and from other patches'. It has strained small rings, and hollows about 5 Å deep. Its two silanols are a vicinal pair, with no hydrogen bond. One top Si is strongly flattened, and may be unusually reactive. The clean face is metastable, as a rearranged form of a slab of 95 atoms lies about 2.4 eV lower in r²SCAN+rVV10.", "definition": "A binding energy is the energy that takes one electron out of that atom's core shell, with the other electrons relaxed and the nuclei held, as in the main line of an X-ray photoelectron spectrum (XPS). It counts from the clean face's vacuum level, with the substrate's own lines held where they are on the clean face, as spectra are aligned in practice. A measured spectrum counts from the sample's Fermi level, and so lies several eV lower, so it's the distances between the lines here, the substrate's included, that compare with one. A shift is this line less the other, so that a positive one is a higher binding energy. Its initial-state part is the change in the depth of the shell's Kohn–Sham level without a hole, and its final-state part is the rest, which is negative where the hole is better screened. Satellites, multiplets and vibrations are left out.", "method": "Plane-wave PAW DFT in VASP 6.6.1, in r²SCAN, HSE06 and PBEsol, all on that one structure, with a cutoff of 450 eV, real-space projectors, Gaussian smearing of 0.05 eV, the Γ point, and the Coulomb kernel cut off across the vacuum. The PAW files are O, Si_GW, H, Hf_sv_GW and C. Each energy is the difference of two self-consistent total energies, with and without the hole (ΔSCF). The hole is spherical and has no spin, and the rest of the core is frozen. The runs have no spin. The electron leaves the slab. Our own classical correction turns the thin slab, with a hole in every cell, into a thick solid with one hole. It treats the hole as a charge in a layered dielectric (after Komsa and Pasquarello, Phys. Rev. Lett. 110, 095505, 2013), whose permittivity is the slab's own answer to a field in r²SCAN. With a hole the bands' fillings are held, with few or no empty bands, so VASP's warnings of too few bands and of their order are expected. The energy is minimised until a step gains under 3 meV, or for at most 16 steps (twice, if those still gain over 30), in PBEsol from the ground state's orbitals, and then in each other functional from the last one's. That aims at the state which grows out of the ground state, though where the hole pulls an empty level down, electrons can drift into it. Charges are Bader's, from critic2, and count the hole's own. They're only a rough guide to a shift, since a hole makes its atom's basin swell, and the border between two atoms of one element moves easily. So a species' gain of Bader electrons overstates what the hole draws from the slab, most of all where its atom is bonded to the surface. A bond here is a distance within about 0.4 Å of the sum of two covalent radii.", "scale": "The calculation gives only differences, so each functional is made to match one measured line of each element, which no shift depends on: Hf 4f7/2 at 14.2 eV from the Fermi level in hafnium (as given by the X-Ray Data Booklet), with HSE06 made to match r²SCAN on HfCl4 gas instead; O 1s at 539.9 eV in H2O gas (as given by Ozaki et al., 2016); C 1s at 290.84 eV in CH4 gas (as given by Wang and Chong, 2025); Si 2p3/2 at 107.1 eV in SiH4 gas (our estimate from the 107.3 eV that Ozaki et al., 2016 give for Si 2p, which we take for the doublet's centre). ", "known_errors": "Our lab check was on OH, water and small molecules on oxides, half of them on TiO₂. r²SCAN missed 14 measured shifts between two lines of one element in one sample by 0.30 eV on average, or 11% of their mean size (HSE06 by 0.31 eV and PBEsol by 0.29 eV), and by 1.1 at most, and had the right sign in 14 of the 14 of 0.2 eV or more. It missed 4 distances between lines of unlike elements by 0.34 eV on average, or 0.16% (HSE06 by 0.26 eV and PBEsol by 0.53 eV), and by 0.5 at most. That met our own marks. It had no case like this one, with such a species on this sort of substrate, so these values' errors may be larger. A transition metal's own line in a compound is less sure: r²SCAN missed 6 measured shifts of Ti, Cr, Fe and Co between gases by 0.45 eV on average, or 18% (HSE06 by 0.30 eV). The scale of Hf is set in a metallic crystal, and carries over to other materials less well. On such scales r²SCAN's binding energies of gases were off from measurements by -0.1 to +0.1 eV for Sn, -1.2 to -0.3 eV for Ti, -1.1 to -0.3 eV for Cr, +0.3 to +0.4 eV for Fe and +0.2 to +0.9 eV for Co (at most 0.3%), and no other element was tested. A distance between such a line and another element's has that error too, and shifts between like compounds should be surer. On the molecules by which we chose the PAW files, r²SCAN's shifts differed on average from those of all-electron PySCF, whose whole core relaxes, by 0.04 eV for Hf (2%; 3 molecules; 0.25 eV in the final-state part alone), 0.03 eV for O (2%; 8 molecules; 0.05 eV in the final-state part alone), 0.05 eV for C (1%; 10 molecules; 0.03 eV in the final-state part alone) and 0.18 eV for Si (7%; 6 molecules; 0.11 eV in the final-state part alone). In tests on a few insulators and semiconductors, a line moved by 0.03 eV on average and 0.16 at most with the holes twice as far apart, at the same coverage (21 holes, in PBEsol); by 0.03 eV on average and 0.10 at most with a thicker slab (9 holes, in PBEsol); by 0.01 eV on average and 0.08 at most with a finer k-mesh (15 holes, in PBEsol); by 0.03 eV on average and 0.13 at most with a cutoff of 600 eV and exact projectors (9 holes, in r²SCAN). Between our thin slabs of one compound, the distance of the substrate's own lines from each other varies by up to about 0.4 eV (0.7 in SrTiO₃). No shift of a surface species from a free molecule was checked against measurements, and such a one also has the error of the face's vacuum level. The lines are for this coverage, and include the field of the species in the other cells. In three PBEsol tests outside metals, a quarter of the coverage moved a line by 0.14 to 0.37 eV, or 14 to 27% of the species' change to the vacuum level. A line also depends on its structure: bonds 0.02 Å shorter moved one molecule's Hf 4f by 0.22 eV.", "substrate": {"about": "Its own lines are of a hole on one atom near the clean slab's middle, which is only 5 Å under its outermost atoms, moved by their initial-state shifts to the mean of that element's atoms there.", "binding_energy_eV": {"Si 2p3/2": {"r²SCAN": 108.81, "HSE06": 108.85, "PBEsol": 108.57}, "O 1s": {"r²SCAN": 538.17, "HSE06": 538.16, "PBEsol": 538.18}}, "standard_deviation_of_those_atoms'_levels_in_r²SCAN_eV": {"Si": 0.18, "O": 0.16}, "electronic_permittivity_in_the_slab's_middle_in_r²SCAN": 2.3, "change_of_the_vacuum_level_from_the_clean_face's_in_r²SCAN_eV": -0.24}, "lines": [{"line": "Hf 4f7/2", "atom": "Hf1", "which_is": "Hf in C3H9HfO3, bonded to 3 O, and to 3 O of the surface", "atoms_like_it_with_itself": 1, "bond_lengths_ang": {"O": [1.89, 1.99, 2.32], "surface O": [1.96, 2.03, 2.67]}, "height_over_the_clean_face's_outermost_heavy_atom_ang": -0.1, "binding_energy_eV": {"r²SCAN": 21.81, "HSE06": 21.84, "PBEsol": 21.45}, "shifts": [{"from": "free Hf(OMe)4's Hf bonded to 4 O", "eV": {"r²SCAN": 0.29, "HSE06": 0.29, "PBEsol": 0.25}, "initial-state_part_in_r²SCAN_eV": 1.02, "final-state_part_in_r²SCAN_eV": -0.73}], "in_r²SCAN": {"bader_charge_without_and_with_the_hole_e": [2.62, 2.78], "species'_gain_of_bader_electrons_with_the_hole": 0.37, "correction_for_the_hole's_images_already_included_eV": 2.32}}, {"line": "O 1s", "atom": "O2", "which_is": "O in CH3O, bonded to C, and to Si of the surface", "atoms_like_it_with_itself": 1, "bond_lengths_ang": {"C": [1.44], "surface Si": [1.63]}, "hydrogen_bonds": ["accepted from O, 1.97 Å from the H"], "height_over_the_clean_face's_outermost_heavy_atom_ang": -0.4, "binding_energy_eV": {"r²SCAN": 537.99, "HSE06": 537.99, "PBEsol": 538.09}, "shifts": [{"from": "the substrate's own line", "eV": {"r²SCAN": -0.18, "HSE06": -0.17, "PBEsol": -0.08}, "initial-state_part_in_r²SCAN_eV": -0.24, "final-state_part_in_r²SCAN_eV": 0.06}, {"from": "free Hf(OMe)4's O bonded to C and Hf", "eV": {"r²SCAN": 1.1, "HSE06": 1.12, "PBEsol": 1.09}, "initial-state_part_in_r²SCAN_eV": 1.28, "final-state_part_in_r²SCAN_eV": -0.18}], "in_r²SCAN": {"bader_charge_without_and_with_the_hole_e": [-1.38, -0.77], "species'_gain_of_bader_electrons_with_the_hole": 0.13, "correction_for_the_hole's_images_already_included_eV": 2.24}}, {"line": "C 1s", "atom": "C3", "which_is": "C in CH3O, bonded to 3 H and O", "atoms_like_it_with_itself": 1, "bond_lengths_ang": {"H": [1.09, 1.09, 1.09], "O": [1.44]}, "height_over_the_clean_face's_outermost_heavy_atom_ang": -1.1, "binding_energy_eV": {"r²SCAN": 291.89, "HSE06": 291.93, "PBEsol": 291.82}, "shifts": [{"from": "free Hf(OMe)4's C bonded to 3 H and O", "eV": {"r²SCAN": -0.09, "HSE06": -0.08, "PBEsol": -0.12}, "initial-state_part_in_r²SCAN_eV": 0.65, "final-state_part_in_r²SCAN_eV": -0.74}], "in_r²SCAN": {"bader_charge_without_and_with_the_hole_e": [0.49, -0.57], "species'_gain_of_bader_electrons_with_the_hole": 0.08, "correction_for_the_hole's_images_already_included_eV": 2.23}}, {"line": "O 1s", "atom": "O4", "which_is": "O in C3H9HfO3, bonded to C and Hf, and to Si of the surface", "atoms_like_it_with_itself": 1, "bond_lengths_ang": {"C": [1.45], "Hf": [2.32], "surface Si": [1.67]}, "height_over_the_clean_face's_outermost_heavy_atom_ang": 0.0, "binding_energy_eV": {"r²SCAN": 539.08, "HSE06": 539.11, "PBEsol": 539.13}, "shifts": [{"from": "the substrate's own line", "eV": {"r²SCAN": 0.91, "HSE06": 0.95, "PBEsol": 0.95}, "initial-state_part_in_r²SCAN_eV": 1.05, "final-state_part_in_r²SCAN_eV": -0.14}, {"from": "free Hf(OMe)4's O bonded to C and Hf", "eV": {"r²SCAN": 2.19, "HSE06": 2.24, "PBEsol": 2.12}, "initial-state_part_in_r²SCAN_eV": 2.56, "final-state_part_in_r²SCAN_eV": -0.37}], "in_r²SCAN": {"bader_charge_without_and_with_the_hole_e": [-1.38, -0.8], "species'_gain_of_bader_electrons_with_the_hole": 0.2, "correction_for_the_hole's_images_already_included_eV": 2.31}}, {"line": "O 1s", "atom": "O5", "which_is": "O in C3H9HfO3, bonded to C and Hf", "atoms_like_it_with_itself": 2, "bond_lengths_ang": {"C": [1.4], "Hf": [1.99]}, "hydrogen_bonds": ["accepted from O, 1.79 Å from the H"], "height_over_the_clean_face's_outermost_heavy_atom_ang": -0.4, "binding_energy_eV": {"r²SCAN": 536.57, "HSE06": 536.54, "PBEsol": 536.69}, "shifts": [{"from": "the substrate's own line", "eV": {"r²SCAN": -1.6, "HSE06": -1.62, "PBEsol": -1.49}, "initial-state_part_in_r²SCAN_eV": -1.04, "final-state_part_in_r²SCAN_eV": -0.56}, {"from": "free Hf(OMe)4's O bonded to C and Hf", "eV": {"r²SCAN": -0.32, "HSE06": -0.34, "PBEsol": -0.32}, "initial-state_part_in_r²SCAN_eV": 0.48, "final-state_part_in_r²SCAN_eV": -0.8}], "in_r²SCAN": {"bader_charge_without_and_with_the_hole_e": [-1.25, -0.72], "species'_gain_of_bader_electrons_with_the_hole": 0.19, "range_of_the_like_atoms'_initial-state_shifts_from_this_one_eV": [0.0, 0.2], "correction_for_the_hole's_images_already_included_eV": 2.29}}, {"line": "C 1s", "atom": "C6", "which_is": "C in C3H9HfO3, bonded to 3 H and O", "atoms_like_it_with_itself": 2, "bond_lengths_ang": {"H": [1.09, 1.09, 1.09], "O": [1.4]}, "height_over_the_clean_face's_outermost_heavy_atom_ang": 2.7, "binding_energy_eV": {"r²SCAN": 291.67, "HSE06": 291.69, "PBEsol": 291.62}, "shifts": [{"from": "free Hf(OMe)4's C bonded to 3 H and O", "eV": {"r²SCAN": -0.31, "HSE06": -0.31, "PBEsol": -0.32}, "initial-state_part_in_r²SCAN_eV": 0.29, "final-state_part_in_r²SCAN_eV": -0.6}], "in_r²SCAN": {"bader_charge_without_and_with_the_hole_e": [0.47, -0.53], "species'_gain_of_bader_electrons_with_the_hole": 0.13, "range_of_the_like_atoms'_initial-state_shifts_from_this_one_eV": [0.0, 0.15], "correction_for_the_hole's_images_already_included_eV": 2.59}}, {"line": "C 1s", "atom": "C7", "which_is": "C in C3H9HfO3, bonded to 3 H and O", "atoms_like_it_with_itself": 1, "bond_lengths_ang": {"H": [1.09, 1.09, 1.09], "O": [1.45]}, "height_over_the_clean_face's_outermost_heavy_atom_ang": 1.2, "binding_energy_eV": {"r²SCAN": 292.79, "HSE06": 292.84, "PBEsol": 292.67}, "shifts": [{"from": "free Hf(OMe)4's C bonded to 3 H and O", "eV": {"r²SCAN": 0.81, "HSE06": 0.83, "PBEsol": 0.73}, "initial-state_part_in_r²SCAN_eV": 1.45, "final-state_part_in_r²SCAN_eV": -0.64}], "in_r²SCAN": {"bader_charge_without_and_with_the_hole_e": [0.4, -0.61], "species'_gain_of_bader_electrons_with_the_hole": 0.13, "correction_for_the_hole's_images_already_included_eV": 2.41}}, {"line": "O 1s", "atom": "O8", "which_is": "surface O bonded to 2 Si, and to Hf of the species", "atoms_like_it_with_itself": 1, "bond_lengths_ang": {"Si": [1.66, 1.67], "species Hf": [2.67]}, "height_over_the_clean_face's_outermost_heavy_atom_ang": -2.4, "binding_energy_eV": {"r²SCAN": 538.48, "HSE06": 538.46, "PBEsol": 538.43}, "shifts": [{"from": "the substrate's own line", "eV": {"r²SCAN": 0.31, "HSE06": 0.3, "PBEsol": 0.25}, "initial-state_part_in_r²SCAN_eV": 0.73, "final-state_part_in_r²SCAN_eV": -0.42}], "in_r²SCAN": {"bader_charge_without_and_with_the_hole_e": [-1.61, -0.92], "correction_for_the_hole's_images_already_included_eV": 2.15}}, {"line": "Si 2p3/2", "atom": "Si9", "which_is": "surface Si bonded to 3 O, and to O of the species", "atoms_like_it_with_itself": 1, "bond_lengths_ang": {"O": [1.58, 1.63, 1.64], "species O": [1.63]}, "height_over_the_clean_face's_outermost_heavy_atom_ang": -1.2, "binding_energy_eV": {"r²SCAN": 107.84, "HSE06": 107.89, "PBEsol": 107.65}, "shifts": [{"from": "the substrate's own line", "eV": {"r²SCAN": -0.97, "HSE06": -0.96, "PBEsol": -0.92}, "initial-state_part_in_r²SCAN_eV": -0.97, "final-state_part_in_r²SCAN_eV": 0.0}], "in_r²SCAN": {"bader_charge_without_and_with_the_hole_e": [3.21, 3.46], "correction_for_the_hole's_images_already_included_eV": 2.21}}, {"line": "Si 2p3/2", "atom": "Si10", "which_is": "surface Si bonded to 3 O, and to O of the species", "atoms_like_it_with_itself": 1, "bond_lengths_ang": {"O": [1.63, 1.65, 1.66], "species O": [1.67]}, "height_over_the_clean_face's_outermost_heavy_atom_ang": -1.6, "binding_energy_eV": {"r²SCAN": 109.66, "HSE06": 109.75, "PBEsol": 109.38}, "shifts": [{"from": "the substrate's own line", "eV": {"r²SCAN": 0.85, "HSE06": 0.9, "PBEsol": 0.81}, "initial-state_part_in_r²SCAN_eV": 0.95, "final-state_part_in_r²SCAN_eV": -0.1}], "in_r²SCAN": {"bader_charge_without_and_with_the_hole_e": [3.22, 3.42], "correction_for_the_hole's_images_already_included_eV": 2.19}}, {"line": "O 1s", "atom": "O11", "which_is": "surface O bonded to Si, and to Hf of the species", "atoms_like_it_with_itself": 2, "bond_lengths_ang": {"Si": [1.58], "species Hf": [2.03]}, "height_over_the_clean_face's_outermost_heavy_atom_ang": -0.3, "binding_energy_eV": {"r²SCAN": 536.27, "HSE06": 536.26, "PBEsol": 536.33}, "shifts": [{"from": "the substrate's own line", "eV": {"r²SCAN": -1.9, "HSE06": -1.9, "PBEsol": -1.84}, "initial-state_part_in_r²SCAN_eV": -1.4, "final-state_part_in_r²SCAN_eV": -0.5}], "in_r²SCAN": {"bader_charge_without_and_with_the_hole_e": [-1.51, -0.84], "range_of_the_like_atoms'_initial-state_shifts_from_this_one_eV": [0.0, 0.13], "correction_for_the_hole's_images_already_included_eV": 2.26}}], "agreement_of_the_functionals": {"shifts_whose_sign_they_agree_on": 12, "shifts_whose_sign_they_disagree_on": 0, "other_shifts_within_0.1_eV_of_zero_in_one_or_more": 2, "their_mean_span": "0.06 eV, or 7% of the shifts' mean size"}, "clean_face's_top_atoms'_binding_energies_in_r²SCAN_eV": ["O bonded to H and Si, 0.3 Å deep: 538.64", "Si bonded to 4 O, 1.1 Å deep: 109.34", "O bonded to 2 Si, 1.6 Å deep: 537.91"], "structure": {"about": "In Å, with z along the outward normal. The atoms with lines are numbered, and the rest of the species and the slab's nearest atoms follow.", "cell_ang": [[12.048, 0.0, 0.0], [-0.184, 12.041, 0.0], [0.0, 0.0, 24.0]], "atoms": ["Hf1 0.00 0.00 0.00", "O2 7.82 0.84 -0.30", "C3 6.63 1.33 -0.96", "O4 0.12 -2.31 0.08", "O5 1.97 -0.07 -0.26", "C6 0.01 1.52 2.85", "C7 -0.31 -3.01 1.27", "O8 0.12 -1.46 -2.24", "Si9 8.78 -0.24 -1.04", "Si10 -0.32 -2.85 -1.44", "O11 -1.95 -0.52 -0.22", "H 0.28 -2.63 2.10", "H -1.37 -2.81 1.44", "H -0.14 -4.08 1.15", "C 3.14 -0.83 -0.27", "H 2.96 -1.82 -0.70", "H 3.92 -0.34 -0.87", "H 3.53 -0.96 0.75", "O -0.08 0.61 1.79", "H -0.02 0.98 3.80", "H -0.83 2.22 2.81", "H 0.94 2.08 2.79", "H 6.00 1.80 -0.21", "H 6.90 2.06 -1.72", "H 6.08 0.51 -1.42", "O 0.74 -4.01 -1.87", "O 8.02 -1.67 -1.27", "O 9.02 0.38 -2.54", "O -1.90 -3.31 -1.27", "Si 0.44 -0.69 -3.68", "H 2.16 1.69 0.02", "O -0.29 1.52 -1.19", "H 9.07 2.35 -0.10", "O 0.43 -1.82 -4.85", "O 11.25 0.33 -3.98", "O 9.94 -1.81 -3.70", "O 4.31 -0.96 -3.50", "O 2.14 2.63 0.27", "O 1.88 0.07 -3.73", "O 2.79 -3.06 -3.24", "O -1.25 -4.25 -3.74", "O 9.78 3.01 -0.10", "Si 9.72 -0.22 -3.85", "O 3.89 1.69 -3.04", "Si 8.51 -3.17 -1.56", "Si 1.91 -4.39 -2.96", "Si 3.47 0.38 -3.94", "Si 4.31 -2.60 -3.57", "O 6.40 4.17 -4.21"]}, "run_times": ["the ground state of a slab in VASP, in PBEsol and then r²SCAN and then HSE06, with its answer to a field (116 atoms): 1,034 s on 16 vCPUs (Intel Xeon).", "a core hole of a slab in VASP, in PBEsol and then r²SCAN and then HSE06, 11 runs (116 atoms): 559 to 995 s each on 16 vCPUs (AMD EPYC, Intel Xeon)."]}